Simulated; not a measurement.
{"material": "amorphous SiO₂/largely crystalline HfO₂ with an oxide layer of 75% Pb and 25% Sc", "family": "dipole layers between amorphous silica and largely crystalline hafnia", "design": {"dopant": "Sc", "codopant": "Pb", "share": 75}, "added_cations_1e14_per_cm2": {"Pb": 5.44, "Sc": 1.81}, "method": "Learned potentials made this structure. NEP89 quenched the two films, and PET-MAD relaxed them, and then, with every mass set to 25 u, melted the middle of the stack at 5000 K, held it at 3200 K for 4.5 ps, cooled it to 1400 K in 9 ps and then to 100 K, and relaxed it. r²SCAN at 500 eV (PAW, Γ point, dipole correction) then relaxed it for up to 12 steps, towards 0.12 eV/Å. Atoms tagged 0 stayed where the potentials put them, and those tagged 2 moved as one body. The undoped stacks' and crystalline oxides' values were calculated beforehand in the DFT code, with the same PAW files. A threshold shift is the vacuum step of a blank, which is the same stack with a layer of HfO₂, less this stack's.", "check_against_measurements": "This method missed its check: for six elements, differences between mean shifts were 0.32 V off, where 0.25 was allowed and predicting no change gives 0.44. That supports a large change's direction, and not its size. The other quantities are unchecked. No measured shift was compared for Pb. Measured with Sc alone, in other stacks: −0.05 V for a whole film of its oxide, with fixed charge taken out (Adachi et al., ECS Transactions 11(4), 157, 2007).", "limits": "There is no silicon channel, gate metal or fixed charge, and the layer was put at the interface by hand. The potentials have no explicit long-range electrostatics. PET-MAD's energies favour large dipoles more than r²SCAN's do, so it probably exaggerates differences between layers. The slab's free faces can set its gap. The melt's height is fixed by an assumed volume for each oxide, which the added thickness mostly repeats.", "note": "This is one small glass. Its step scatters from glass to glass by 0.6 to 1.2 V, depending on the layer, so only the mean of many is a prediction. A state's shares are as the DFT code divides it among the atoms, and another division would give other shares.", "zero_of_the_shifts": "The blank only adds HfO₂ to HfO₂, which should shift nothing, yet its vacuum step lies 0.26 ± 0.05 V from that of the stack with no layer, for an unknown cause. So the zero of these shifts is unsure by about that much, and those from the blank were mostly more negative than the measured ones.", "threshold_shift_of_all_cells_V": {"mean": -0.781, "standard_error": 0.069, "cells": 127, "mean_from_the_stack_with_no_layer": -0.507}, "r2SCAN": {"vacuum_step_hafnia_less_silica_eV": -1.067, "slab_gap_eV": 2.658, "highest_filled_state_shares": {"O": 0.94, "Si": 0.05, "Hf": 0.0, "Pb": 0.02, "Sc": 0.0}, "lowest_empty_state_shares": {"O": 0.38, "Si": 0.02, "Hf": 0.02, "Pb": 0.55, "Sc": 0.04}, "threshold_shift_V": -0.838, "largest_force_left_eV_per_angstrom": 0.077, "dopants": {"Pb": {"effective_coordination_number": 3.32, "oxygen_bond_angstrom": 2.357, "share_of_its_oxygens_on_Si": 0.38, "share_of_its_oxygens_on_Hf": 0.67}, "Sc": {"effective_coordination_number": 5.14, "oxygen_bond_angstrom": 2.071, "share_of_its_oxygens_on_Si": 0.36, "share_of_its_oxygens_on_Hf": 0.64}}, "Si_O_Si_bridges": 41, "oxygens_on_one_Si": 14, "O_O_bonds": 0}, "structure_from_the_learned_potentials": {"cell_angstrom": [10.5, 10.5, 30.0], "elements": "O O O O O Si O Si O O O O Si O Si O Si O Si O O O O Si O Si Si Si O Si O O O Si O Si Si O Si Si O O Si O O Si O Si O O O O O O O Si Si O O O O Si O O O O O O Si O O Si O Hf O O O O Hf Hf O O Hf O O Hf O O Hf O Hf O O O O O Hf O Hf O O O O O O O Hf O O O Hf Hf Hf O O Hf O Hf Hf O O O Hf Hf Hf O O O O O O Hf Hf Hf O O Hf O O O O O O Hf Pb Pb Pb O O O Pb Pb Sc O O Pb Sc O O O O", "tags": "00010111010101100110000000010110111000000010110111001100010111111011110112222121121122112121222212112222122121122112121222111122211211121111121211111111111111111", "positions_angstrom": [[1.98, 3.914, 8.215], [7.871, 2.614, 8.332], [5.545, 5.747, 6.837], [4.077, 5.04, 10.898], [4.013, 0.08, 6.256], [0.86, 1.321, 12.161], [6.636, 5.126, 10.154], [10.071, 4.167, 11.67], [9.98, 6.447, 5.455], [0.722, 7.06, 18.124], [4.756, 4.007, 8.604], [5.347, 9.286, 13.533], [0.583, 4.335, 8.944], [5.798, 9.921, 10.931], [4.346, 6.438, 11.646], [0.914, 9.46, 9.194], [7.845, 2.907, 6.718], [0.379, 2.846, 12.202], [2.107, 10.429, 9.747], [8.814, 4.104, 6.196], [8.344, 1.584, 5.882], [6.611, 7.559, 8.514], [1.002, 4.284, 5.801], [5.262, 9.753, 6.873], [1.362, 9.98, 6.68], [8.335, 0.04, 6.404], [10.143, 5.045, 6.295], [8.889, 10.238, 11.353], [5.351, 8.254, 6.249], [6.036, 5.3, 13.79], [10.172, 0.238, 12.3], [2.798, 0.661, 8.508], [8.704, 3.545, 10.963], [6.143, 10.185, 12.484], [1.821, 1.153, 13.462], [9.176, 7.733, 6.093], [5.084, 4.227, 7.035], [10.095, 8.07, 7.39], [2.203, 3.553, 6.627], [0.196, 9.522, 7.745], [6.27, 3.27, 6.467], [4.989, 9.603, 8.46], [2.913, 2.131, 14.2], [9.394, 0.018, 7.66], [8.637, 1.051, 10.371], [5.313, 4.313, 10.064], [2.123, 1.965, 6.322], [5.258, 2.696, 12.392], [7.767, 10.208, 12.608], [7.26, 5.787, 14.641], [6.756, 10.362, 6.744], [8.835, 9.25, 5.476], [5.663, 6.33, 12.608], [4.643, 7.587, 10.549], [10.26, 2.956, 9.117], [2.582, 0.539, 6.909], [6.294, 7.138, 6.966], [3.257, 9.591, 10.496], [7.734, 7.048, 6.285], [4.726, 5.099, 14.76], [5.894, 1.286, 12.887], [9.838, 7.399, 17.251], [9.346, 6.206, 16.357], [9.715, 4.961, 13.019], [1.621, 1.054, 10.781], [10.331, 5.324, 7.898], [5.373, 2.827, 10.814], [0.487, 4.911, 10.493], [8.801, 2.499, 9.667], [3.715, 1.213, 15.219], [3.7, 4.014, 6.218], [4.756, 9.114, 9.984], [8.919, 8.866, 10.637], [1.829, 7.446, 23.018], [5.327, 0.763, 24.545], [0.079, 1.076, 22.719], [5.326, 3.57, 24.483], [6.255, 7.672, 17.855], [8.83, 2.196, 23.013], [1.454, 3.491, 16.921], [1.915, 7.409, 20.838], [1.827, 0.763, 24.54], [3.522, 2.98, 20.002], [8.832, 2.959, 20.795], [5.33, 8.823, 24.491], [5.33, 7.447, 23.022], [2.237, 4.619, 20.157], [1.795, 2.189, 20.842], [3.58, 10.112, 24.117], [0.004, 3.257, 18.432], [0.081, 10.114, 24.115], [3.772, 2.819, 12.983], [3.578, 1.078, 22.725], [8.829, 6.011, 24.543], [5.324, 6.01, 24.545], [7.083, 8.855, 22.54], [0.395, 10.268, 17.505], [0.079, 6.33, 22.723], [8.807, 2.645, 17.298], [5.288, 7.289, 20.829], [1.827, 6.01, 24.538], [3.578, 6.33, 22.723], [1.825, 3.57, 24.478], [7.078, 6.331, 22.73], [3.701, 6.73, 18.46], [3.572, 3.6, 22.528], [0.076, 4.859, 24.107], [2.006, 5.472, 16.381], [0.078, 8.85, 22.537], [5.504, 2.267, 20.779], [0.224, 3.81, 20.402], [3.575, 4.86, 24.109], [5.328, 2.196, 23.016], [10.172, 5.606, 20.119], [6.264, 3.772, 13.144], [7.08, 10.113, 24.121], [9.122, 0.749, 17.189], [1.828, 2.195, 23.009], [5.99, 0.877, 19.193], [1.832, 8.821, 24.486], [8.828, 3.572, 24.481], [0.074, 3.601, 22.524], [2.459, 7.466, 17.174], [2.892, 5.547, 14.538], [10.459, 7.567, 20.086], [0.413, 9.608, 19.351], [7.077, 3.604, 22.53], [7.079, 1.081, 22.731], [8.83, 8.822, 24.495], [7.23, 5.549, 19.468], [3.099, 6.63, 12.721], [7.077, 4.861, 24.114], [7.011, 3.805, 20.394], [3.584, 6.182, 20.378], [8.696, 7.663, 20.969], [8.834, 0.764, 24.542], [7.038, 7.734, 19.793], [1.44, 1.393, 16.912], [3.928, 0.901, 19.317], [6.819, 9.742, 19.695], [8.903, 7.861, 18.484], [3.588, 8.854, 22.535], [2.459, 9.491, 17.346], [8.83, 7.449, 23.023], [2.367, 10.156, 20.649], [8.13, 2.158, 13.688], [6.812, 9.242, 16.421], [10.192, 3.484, 15.928], [7.157, 2.598, 18.668], [10.358, 8.687, 16.377], [3.142, 9.04, 13.6], [8.182, 6.765, 9.782], [3.471, 0.873, 17.203], [3.206, 3.0, 17.982], [3.122, 7.456, 15.271], [5.804, 5.506, 17.605], [9.012, 4.917, 14.958], [5.53, 0.352, 17.313], [2.271, 3.477, 14.883], [7.749, 3.189, 15.681], [4.854, 4.584, 20.022]]}, "structure_after_r2SCAN": {"cell_angstrom": [10.5, 10.5, 30.0], "elements": "O O O O O Si O Si O O O O Si O Si O Si O Si O O O O Si O Si Si Si O Si O O O Si O Si Si O Si Si O O Si O O Si O Si O O O O O O O Si Si O O O O Si O O O O O O Si O O Si O Hf O O O O Hf Hf O O Hf O O Hf O O Hf O Hf O O O O O Hf O Hf O O O O O O O Hf O O O Hf Hf Hf O O Hf O Hf Hf O O O Hf Hf Hf O O O O O O Hf Hf Hf O O Hf O O O O O O Hf Pb Pb Pb O O O Pb Pb Sc O O Pb Sc O O O O", "tags": "00010111010101100110000000010110111000000010110111001100010111111011110112222121121122112121222212112222122121122112121222111122211211121111121211111111111111111", "positions_angstrom": [[1.98, 3.914, 8.215], [7.871, 2.614, 8.332], [5.545, 5.747, 6.837], [4.167, 5.104, 10.857], [4.013, 0.08, 6.256], [0.871, 1.383, 12.158], [6.7, 5.214, 10.029], [10.042, 4.212, 11.61], [9.98, 6.447, 5.455], [0.879, 7.539, 17.91], [4.756, 4.007, 8.604], [5.387, 9.443, 13.538], [0.583, 4.335, 8.944], [5.778, 10.054, 10.935], [4.421, 6.518, 11.569], [0.914, 9.46, 9.194], [7.845, 2.907, 6.718], [0.311, 2.882, 12.16], [2.098, 10.443, 9.75], [8.814, 4.104, 6.196], [8.344, 1.584, 5.882], [6.611, 7.559, 8.514], [1.002, 4.284, 5.801], [5.262, 9.753, 6.873], [1.362, 9.98, 6.68], [8.335, 0.04, 6.404], [10.143, 5.045, 6.295], [8.937, 10.274, 11.376], [5.351, 8.254, 6.249], [6.11, 5.45, 13.742], [10.235, 0.25, 12.321], [2.798, 0.661, 8.508], [8.672, 3.604, 10.916], [6.196, 10.314, 12.474], [1.856, 1.353, 13.455], [9.176, 7.733, 6.093], [5.084, 4.227, 7.035], [10.095, 8.07, 7.39], [2.203, 3.553, 6.627], [0.196, 9.522, 7.745], [6.27, 3.27, 6.467], [4.989, 9.603, 8.46], [2.973, 2.389, 14.085], [9.394, 0.018, 7.66], [8.685, 1.087, 10.396], [5.392, 4.375, 10.016], [2.123, 1.965, 6.322], [5.365, 2.819, 12.356], [7.807, 10.26, 12.599], [7.304, 6.034, 14.577], [6.756, 10.362, 6.744], [8.835, 9.25, 5.476], [5.736, 6.435, 12.525], [4.72, 7.664, 10.49], [10.26, 2.956, 9.117], [2.582, 0.539, 6.909], [6.294, 7.138, 6.966], [3.256, 9.616, 10.503], [7.734, 7.048, 6.285], [4.797, 5.261, 14.701], [5.989, 1.416, 12.875], [9.993, 7.842, 17.024], [9.466, 6.607, 16.208], [9.672, 5.041, 12.924], [1.631, 1.081, 10.781], [10.331, 5.324, 7.898], [5.551, 2.918, 10.784], [0.503, 4.94, 10.471], [8.797, 2.519, 9.664], [3.855, 1.562, 15.108], [3.7, 4.014, 6.218], [4.773, 9.196, 9.991], [8.956, 8.911, 10.634], [2.043, 8.137, 22.82], [5.541, 1.454, 24.348], [0.293, 1.768, 22.521], [5.54, 4.261, 24.285], [6.434, 8.237, 17.667], [9.044, 2.887, 22.815], [1.589, 3.885, 16.786], [2.128, 8.029, 20.621], [2.041, 1.455, 24.343], [3.722, 3.563, 19.792], [9.035, 3.54, 20.636], [5.544, 9.514, 24.294], [5.544, 8.138, 22.824], [2.44, 5.212, 19.952], [1.992, 2.819, 20.655], [3.794, 10.803, 23.919], [0.165, 3.713, 18.289], [0.294, 10.805, 23.917], [3.835, 2.956, 12.817], [3.792, 1.769, 22.527], [9.043, 6.702, 24.345], [5.538, 6.701, 24.347], [7.297, 9.546, 22.342], [0.562, 10.659, 17.239], [0.292, 7.021, 22.525], [8.98, 3.034, 17.19], [5.499, 7.895, 20.626], [2.041, 6.701, 24.341], [3.792, 7.022, 22.525], [2.039, 4.262, 24.28], [7.292, 7.022, 22.532], [3.904, 7.256, 18.273], [3.786, 4.291, 22.33], [0.29, 5.55, 23.91], [2.125, 5.83, 16.255], [0.292, 9.542, 22.339], [5.688, 2.875, 20.604], [0.428, 4.374, 20.216], [3.789, 5.551, 23.911], [5.541, 2.887, 22.818], [10.374, 6.159, 19.922], [6.345, 3.905, 13.135], [7.294, 10.804, 23.923], [9.275, 1.146, 16.963], [2.041, 2.886, 22.812], [6.157, 1.41, 19.057], [2.046, 9.512, 24.289], [9.041, 4.263, 24.284], [0.288, 4.292, 22.327], [2.628, 7.875, 16.978], [2.996, 5.805, 14.43], [10.666, 8.109, 19.862], [0.608, 10.126, 19.107], [7.291, 4.296, 22.332], [7.293, 1.772, 22.534], [9.044, 9.514, 24.297], [7.436, 6.115, 19.279], [3.155, 6.767, 12.598], [7.291, 5.552, 23.916], [7.21, 4.377, 20.204], [3.801, 6.764, 20.209], [8.919, 8.285, 20.755], [9.047, 1.455, 24.344], [7.25, 8.293, 19.591], [1.604, 1.803, 16.775], [4.095, 1.411, 19.199], [7.07, 10.308, 19.479], [9.083, 8.392, 18.243], [3.801, 9.545, 22.338], [2.635, 9.893, 17.107], [9.044, 8.141, 22.825], [2.423, 10.787, 20.518], [8.218, 2.346, 13.749], [7.008, 9.799, 16.258], [10.314, 3.862, 15.789], [7.363, 3.084, 18.539], [10.537, 9.079, 16.092], [3.193, 9.242, 13.416], [8.254, 6.831, 9.725], [3.642, 1.281, 17.077], [3.368, 3.471, 17.802], [3.304, 7.735, 15.098], [6.007, 6.061, 17.401], [9.098, 5.251, 14.86], [5.719, 0.894, 17.185], [2.339, 3.77, 14.711], [7.87, 3.555, 15.608], [5.06, 5.165, 19.795]]}, "run_times": ["melt and quench of 2 cells with the learned potential PET-MAD, 64 runs (161 atoms): 2,574 to 8,389 s each on 4 vCPUs (AMD EPYC, Intel Xeon).", "r²SCAN relaxation, 128 runs (161 atoms): 114 to 1,259 s each on 16 vCPUs (AMD EPYC, Intel Xeon).", "HSE06 single point, 4 runs (161 atoms): 429 to 962 s each on 16 vCPUs (AMD EPYC, Intel Xeon)."]}